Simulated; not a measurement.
{"formula": "PdGe", "space_group": "P6_3/mmc", "property": "plasma frequency and Fermi velocity", "method": {"name": "r²SCAN", "program": "The DFT code and BoltzTraP2 26.3.1", "known_error": "In our tests on 28 metals, its plasma frequencies missed the measured ones by 13% in the median and were mostly too high, most of all in the magnets Fe and FeSn, at 1.7 and 2.6 times the measured."}, "notes": ["BoltzTraP2 interpolated the bands from 585 irreducible k-points. The sums over the Fermi surface are at 300 K, without spin–orbit coupling. The plasma frequency is Drude's, unscreened. All electrons are taken to have one mean free path λ, which isn't calculated. Correlations that make electrons heavier are left out."], "values": {"plasma_frequency_eV": 7.19, "rms_fermi_velocity_1e5_m_per_s": 9.3, "resistivity_times_mean_free_path_1e-16_ohm_m2": 9.15, "lowest_plasma_frequency_eV": 6.85, "highest_plasma_frequency_eV": 7.36, "resistivity_times_mean_free_path_along_best_axis_1e-16_ohm_m2": 9.14, "resistivity_times_mean_free_path_along_worst_axis_1e-16_ohm_m2": 9.16}, "structure": {"cell": {"a": 3.691, "c": 5.71}, "sites": [["Pd", "2a", 0, 0, 0], ["Ge", "2c", "1/3", "2/3", 0.25]], "relaxed_in": "r²SCAN", "starting_structure": "a calculated one from the Open Quantum Materials Database"}, "ground_state": {"method": "r²SCAN", "program": "dft", "energy_above_hull_meV_per_atom": 98, "magnetic_order": "none"}, "notes_on_the_results": {"notes": ["The plasma frequency is 7.36 eV in the ab plane and 6.85 along c, with a root mean square of 7.19. On their own k-mesh, these sums have 0.39 states per eV and atom at the Fermi level.", "The resistivity times λ is 9.16 × 10⁻¹⁶ Ω m² in the ab plane and 9.14 along c, with a harmonic mean of 9.15.", "The remaining notes are on the crystal's structure and ground state.", "The crystal lies 98 meV per atom above another structure of this formula, a measured one (COD 1541126) in space group Pnma."]}, "run_times": {"this_property": ["r²SCAN single point with band energies, 5 runs (4 atoms, 847 k-points): from 11 s (bands at 105 k-points) to 17 s (bands at 585 k-points) on 4 vCPUs (AMD EPYC), summing to 69 s.", "BoltzTraP2, band interpolation and Boltzmann transport, 3 runs (4 atoms, 4 bands): from 15 s (585 irreducible k-points) to 18 s (259 irreducible k-points) on 4 vCPUs (Intel Xeon), summing to 50 s.", "Together these used 7.9 vCPU-minutes."]}}